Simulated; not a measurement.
{"formula": "Gd2W3O12", "space_group": "Pbcn", "property": "electronic permittivity and Born charges", "method": {"name": "HSE06 perturbation theory, with the ions held, on the structure from r²SCAN, in its magnetic order and averaged over that order's domains", "program": "dft", "known_error": "In our tests of HSE06 on 15 magnetic insulators, beside four in which it gave no value or didn't finish, the electronic permittivity was typically 6% from the measured one, and no crystal's mean error was much over 10%, except in two compounds of Eu, whose values were 20 and 51% too high."}, "notes": ["The indices and the reflectance, at normal incidence, hold well below the gap and above the vibrations, and the polarisability is by Clausius and Mossotti's relation. A single permittivity is a mean over directions, and the single index and the reflectance follow from the mean electronic permittivity. The principal indices are listed lowest first, and the birefringence is their spread.", "Tensors have x along a and y in the plane of a and b, and a Born tensor is that of the atom at its site's listed position, with a row for each direction of the field. An element's sites are numbered in the structure's order.", "The structure's stability wasn't tested in HSE06.", "The values leave out spin–orbit coupling.", "The remaining notes are on the crystal's structure and ground state.", "In a wide-gap oxide of Ti, V, Nb, Ta, Mo or W, the gap in r²SCAN is typically 0 to 15% below the measured edge of absorption, by our tests.", "r²SCAN can choose the wrong magnetic order, or give one to a crystal that really has none."], "caution": "The crystal's structure or ground state is in some doubt; see the notes after the results.", "values": {"electronic_permittivity": 2.59, "refractive_index": 1.61, "principal_refractive_indices": [1.598, 1.611, 1.617], "birefringence": 0.019, "reflectance_below_the_gap": 0.054, "electronic_polarisability_Å3_per_formula_unit": 30.7, "electronic_permittivity_tensor": [[2.55, 0, 0], [0, 2.62, 0], [0, 0, 2.59]], "born_charges_e": [{"site": "Gd", "mean": 4.86, "tensor": [[4.76, 0.13, -0.44], [-0.07, 4.94, -0.03], [-0.32, 0.46, 4.88]]}, {"site": "W1", "mean": 4.01, "tensor": [[3.39, 0, 0.17], [0, 4.35, 0], [0.18, 0, 4.29]]}, {"site": "W2", "mean": 4.08, "tensor": [[4.25, -0.17, 0.53], [0.02, 4.03, 0.28], [0.11, 0.41, 3.95]]}, {"site": "O1", "mean": -1.73, "tensor": [[-3.18, -1.06, 0.66], [-1.12, -1.17, 0.25], [0.57, 0.23, -0.83]]}, {"site": "O2", "mean": -1.88, "tensor": [[-1.27, -0.77, -0.89], [-0.95, -1.88, -1.49], [-1.15, -1.53, -2.48]]}, {"site": "O3", "mean": -1.73, "tensor": [[-1.43, -0.91, 0.74], [-1.1, -2.15, 1.17], [0.86, 1.1, -1.62]]}, {"site": "O4", "mean": -1.86, "tensor": [[-0.7, -0.34, 0.17], [-0.2, -3.84, 1.03], [0.11, 1.09, -1.04]]}, {"site": "O5", "mean": -1.79, "tensor": [[-0.74, -0.16, -0.19], [-0.06, -0.98, -0.91], [0.01, -0.91, -3.66]]}, {"site": "O6", "mean": -1.95, "tensor": [[-3.39, 1.21, -1.42], [1.02, -1.12, 0.54], [-1.25, 0.6, -1.33]]}]}, "structure": {"cell": {"a": 14.229, "b": 10.164, "c": 10.267}, "sites": [["Gd", "8d", 0.1178, 0.2492, 0.0312], ["W", "4c", 0, 0.9749, 0.25], ["W", "8d", 0.1425, 0.3905, 0.3851], ["O", "8d", 0.0343, 0.3191, 0.4329], ["O", "8d", 0.0611, 0.1256, 0.8631], ["O", "8d", 0.0818, 0.0762, 0.1665], ["O", "8d", 0.1384, 0.4371, 0.9127], ["O", "8d", 0.1607, 0.3601, 0.2167], ["O", "8d", 0.2353, 0.32, 0.4775]], "relaxed_in": "r²SCAN", "starting_structure": "a calculated one from the Materials Project"}, "ground_state": {"method": "r²SCAN", "program": "dft", "energy_above_hull_meV_per_atom": 32, "magnetic_order": "antiferromagnetic", "kind_of_order_is_decided_in_this_method": false}, "notes_on_the_results": {"notes": ["The remaining notes are on the crystal's structure and ground state.", "The crystal's relaxation began in space group P2_1/c with 68 atoms in the primitive cell, and ended within 0.03 Å of the higher symmetry of space group Pbcn.", "The crystal lies 32 meV per atom above another structure of this formula, one from the Materials Project in space group C2/c.", "The magnetic order is undecided, since the lowest states are too close to rank with confidence."]}, "run_times": {"this_property": ["HSE06 single point (68 atoms, 2 k-points, spin-polarised): 2.4 min on 16 vCPUs (Intel Xeon).", "HSE06 DFPT permittivity and Born charges with their ground state (68 atoms, 2 k-points, further k-points of its own for the field's response, spin-polarised): 19 min on 32 vCPUs (Intel Xeon).", "Together these used 11 vCPU-hours."]}}